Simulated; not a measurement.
{"formula": "La2Ni3AlSi4", "space_group": "P-4m2", "property": "optical response and colour of a metal", "method": {"name": "r²SCAN", "program": "dft", "known_error": "In our tests on 21 metals, its reflectance near 633 nm missed the measured one by 4 percentage points in the median, but by 19 to 28 in copper, TiN and AuAl₂, and in an earlier test by 38 in VN."}, "notes": ["The spectrum is that of independent particles, without local fields or spin–orbit coupling. The free electrons' damping isn't calculated, but taken as 0.1 eV. The transitions between bands are smeared by 0.1 eV, and their lifetimes, which would smooth peaks and dips, are left out.", "A reflectance is a flat surface's at normal incidence, and the colour is that of its mirror reflection in daylight. They and ε are means over polarisations. The film is free-standing and has that mean ε, and the sunlight is AM1.5G. The sphere is far smaller than the wavelength, and a value for a range is a mean over photon energy.", "r²SCAN misplaces the f levels of La, so the transitions from or to them are unreliable.", "The lowest plasmon is taken as the first energy at which ε₁ rises through zero with an ε₂ under 2, or under 5 if that zero is sharp. The strongest peak of energy loss can lie far higher. Over 8 eV ε₁ often grazes zero, so the plasmon can be many eV wide, and another zero could have counted. Its energy hasn't been tested against measurement."], "values": {"unscreened_plasma_energy_of_free_electrons_eV": 4.21, "least_unscreened_plasma_energy_over_polarisations_eV": 2.22, "polarisation_of_plasmon_and_onset": "across c", "lowest_plasmon_eV": 15.49, "interband_onset_eV": null, "reflectance_percent": {"450 nm": 46, "550 nm": 46, "633 nm": 47, "650 nm": 48}, "permittivity_at_633_nm": {"ε1": 3.0, "ε2": 16}, "interband_ε2": {"0.5 eV": 44, "0.75 eV": 26, "1 eV": 22, "1.25 eV": 18, "1.5 eV": 18, "2 eV": 16, "3 eV": 15, "5 eV": 13}, "colour_CIELAB": {"L*": 73, "a*": 2, "b*": 0, "C*": 2}, "sunlight_absorbed_by_an_opaque_piece_percent": 47, "daylight_through_a_10_nm_film_percent": 29, "width_of_hyperbolic_range_eV": 0.0, "absorption_of_a_small_sphere_in_water_um2_per_um3": {"400 to 700 nm": 14, "700 to 1350 nm": 7.0}, "mean_interband_ε2_from_800_to_2500_nm": 23}, "structure": {"cell": {"a": 4.079, "c": 10.015}, "sites": [["La", "2g", 0, 0.5, 0.2605], ["Ni", "1a", 0, 0, 0], ["Ni", "2g", 0, 0.5, 0.6159], ["Al", "1b", 0.5, 0.5, 0], ["Si", "1c", 0.5, 0.5, 0.5], ["Si", "1d", 0, 0, 0.5], ["Si", "2g", 0, 0.5, 0.8564]], "relaxed_in": "r²SCAN", "starting_structure": "a calculated one from the Alexandria database"}, "ground_state": {"method": "r²SCAN", "program": "dft", "energy_above_hull_meV_per_atom": 35, "magnetic_order": "none"}, "notes_on_the_results": {"notes": ["The free electrons' plasma energy is 4.21 eV (4.9 across c and 2.2 along c). The plasmon is given for light polarised across c, where the crystal conducts best. That polarisation's ε₁ first rises through zero at 1.34 eV, but with an ε₂ of 16 that is too damped to count as a plasmon. The lowest zero that is sharp, or has little loss, is the plasmon at 15.49 eV.", "Up to 8 eV, the mean ε₂ of the transitions between bands has a local peak of 13 at 5.1 eV. For light polarised across c, the ε₂ of the transitions between bands is already over 1 at 0.3 eV, the lowest energy that is looked at, so no onset is given. A clear window, in which it stays under 1 just above the plasmon, is looked for only where the plasmon lies under 5 eV.", "The absorption of a small sphere of it in water has no strong, clear peak between 0.5 and 5 eV, but rises to 36 μm² per μm³ by 5 eV. The sphere's plasmon needs ε₁ near −3.5 and a small ε₂.", "From 0.98 eV to 1.34 eV, ε₁ is negative for one polarisation and positive for another, and that is the widest of several such stretches. But to count as hyperbolic it has to be larger in size than ε₂ in both, and no such range is 0.05 eV wide. Within that stretch it comes nearest at 1.21 eV, where ε is −4.6 + 17i across c and 4.3 + 24i along c."]}, "run_times": {"this_property": ["r²SCAN single point with independent-particle optics (10 atoms, 384 k-points, 192-point k-mesh for the optics, 138 bands, k·p interpolation between the k-points): 1.7 min on 4 vCPUs (AMD EPYC)."]}}